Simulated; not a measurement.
{"series": "Binding of Cl⁻, to give Pb(II) with n × chloride, at a net charge of +2 − n", "what_changes": "the number of ligands, n", "about": "These values are gathered from the members' own records, and the series may have further members that aren't given here. A pair of members is compared in the methods that have both. The methods disagree on it if two put it in opposite orders, each by more than any stated margin, and it's otherwise too close to tell if one is within that margin. Signs are counted likewise. A percentage is null where the mean size is within the margin. Agreement between methods doesn't show that they're right.", "quantities": [{"quantity": "log₁₀ K of binding, with 12 outer waters", "methods_and_checks": ["Single points in def2-TZVPD and SMD water, with any CCSD(T) in a local approximation (DLPNO) and near its basis limit, on B3LYP-D4's structures and vibrations of the lowest forms that a learned potential proposed, at 25 °C. Any CCSD(T) has ωB97M-V's outer waters. All methods share their arrangements, which scatter by about 6 kJ/mol a solute, so small differences between members may be chance. Against 553 binding constants that were measured, or follow from measured constants, ωB97M-V's values with 12 outer waters were 2.5 powers of ten off on average (50% of their mean size), with a mean error of +1.8. The other methods' average misses were: PBE0-D3(BJ) 3.3, r²SCAN-D4 2.9, CCSD(T) 2.5 (on 131). Between like-charged cases that differ only in the ion or the ligand, the 2741 changes were off by 67% of their measured mean size, and 92% of the 1754 of a power of ten or more had the right sign. Within one oxidation state, the 2708 changes were off by 67% of their measured mean size, and 92% of the 1736 of a power of ten or more had the right sign. The check of ωB97M-V, whose marks were 2 powers of ten, 50% and 85%, was missed."], "members": [{"member": "n = 1", "note": "[Pb(H₂O)₆]²⁺ + Cl⁻ ⇌ [PbCl(H₂O)₃]⁺ + 3 H₂O.", "ωB97M-V": 2.3, "PBE0-D3(BJ)": 3.3, "r²SCAN-D4": 3.1}, {"member": "n = 2", "note": "[PbCl(H₂O)₃]⁺ + Cl⁻ ⇌ [PbCl₂(H₂O)] + 2 H₂O.", "ωB97M-V": -2.6, "PBE0-D3(BJ)": -0.6, "r²SCAN-D4": -2.4, "CCSD(T)": -0.7}, {"member": "n = 3", "note": "[PbCl₂(H₂O)] + Cl⁻ ⇌ [PbCl₃(H₂O)]⁻.", "ωB97M-V": -0.6, "PBE0-D3(BJ)": -1.2, "r²SCAN-D4": -1.8}, {"member": "n = 4", "note": "[PbCl₃(H₂O)]⁻ + Cl⁻ ⇌ [PbCl₄]²⁻ + H₂O. Its record lists a doubt.", "ωB97M-V": -0.1, "PBE0-D3(BJ)": -1.1, "r²SCAN-D4": -1.1}], "agreement": {"margin": 0.5, "all methods": {"on_each_member's_sign": {"agree": 3, "disagree": 0, "too_close_to_tell": 1}, "on_each_pair's_order": {"agree": 3, "disagree": 1, "too_close_to_tell": 2}}, "PBE0-D3(BJ) against ωB97M-V": {"on_each_member's_sign": {"agree": 3, "disagree": 0, "too_close_to_tell": 1}, "on_each_pair's_order": {"agree": 3, "disagree": 1, "too_close_to_tell": 2}, "mean_difference": 0.35, "mean_absolute_difference_as_percent_of_the_mean_size": 82.1, "mean_absolute_difference_in_changes_between_members_as_percent_of_their_mean_size": 69.7}, "r²SCAN-D4 against ωB97M-V": {"on_each_member's_sign": {"agree": 3, "disagree": 0, "too_close_to_tell": 1}, "on_each_pair's_order": {"agree": 5, "disagree": 0, "too_close_to_tell": 1}, "mean_difference": -0.3, "mean_absolute_difference_as_percent_of_the_mean_size": 57.1, "mean_absolute_difference_in_changes_between_members_as_percent_of_their_mean_size": 47.4}}}, {"quantity": "log₁₀ K of binding, with no outer waters", "methods_and_checks": ["Single points in def2-TZVPD and SMD water, with any CCSD(T) in a local approximation (DLPNO) and near its basis limit, on B3LYP-D4's structures and vibrations of the lowest forms that a learned potential proposed, at 25 °C. Each species' form was chosen by ωB97M-V, allowing for outer waters, and so needn't be its lowest without them, or in another method. Against 553 binding constants that were measured, or follow from measured constants, ωB97M-V's values with no outer waters were 9.3 powers of ten off on average (185% of their mean size), with a mean error of +9.3. The other methods' average misses were: PBE0-D3(BJ) 10.0, r²SCAN-D4 10.1, LC-ωPBE-D3(BJ) 10.4, CCSD(T) 9.1 (on 188). Between like-charged cases that differ only in the ion or the ligand, the 2741 changes were off by 121% of their measured mean size, and 93% of the 1754 of a power of ten or more had the right sign. Within one oxidation state, the 2708 changes were off by 120% of their measured mean size, and 93% of the 1736 of a power of ten or more had the right sign. The check of ωB97M-V, whose marks were 2 powers of ten, 50% and 85%, was missed."], "members": [{"member": "n = 1", "note": "[Pb(H₂O)₆]²⁺ + Cl⁻ ⇌ [PbCl(H₂O)₃]⁺ + 3 H₂O.", "ωB97M-V": 10.3, "PBE0-D3(BJ)": 11.6, "r²SCAN-D4": 10.5, "LC-ωPBE-D3(BJ)": 11.7, "CCSD(T)": 13.0}, {"member": "n = 2", "note": "[PbCl(H₂O)₃]⁺ + Cl⁻ ⇌ [PbCl₂(H₂O)] + 2 H₂O.", "ωB97M-V": 8.6, "PBE0-D3(BJ)": 9.8, "r²SCAN-D4": 9.2, "LC-ωPBE-D3(BJ)": 9.4, "CCSD(T)": 10.5}, {"member": "n = 3", "note": "[PbCl₂(H₂O)] + Cl⁻ ⇌ [PbCl₃]⁻ + H₂O.", "ωB97M-V": 6.6, "PBE0-D3(BJ)": 7.5, "r²SCAN-D4": 7.5, "LC-ωPBE-D3(BJ)": 6.9, "CCSD(T)": 7.5}, {"member": "n = 4", "note": "[PbCl₃]⁻ + Cl⁻ + H₂O ⇌ [PbCl₄(H₂O)]²⁻. Its record lists a doubt.", "ωB97M-V": -4.5, "PBE0-D3(BJ)": -5.0, "r²SCAN-D4": -3.8, "LC-ωPBE-D3(BJ)": -5.7, "CCSD(T)": -5.0}], "agreement": {"margin": 0.5, "all methods": {"on_each_member's_sign": {"agree": 4, "disagree": 0}, "on_each_pair's_order": {"agree": 6, "disagree": 0}}, "PBE0-D3(BJ) against ωB97M-V": {"on_each_member's_sign": {"agree": 4, "disagree": 0}, "on_each_pair's_order": {"agree": 6, "disagree": 0}, "mean_difference": 0.725, "mean_absolute_difference_as_percent_of_the_mean_size": 13.0, "mean_absolute_difference_in_changes_between_members_as_percent_of_their_mean_size": 12.3}, "r²SCAN-D4 against ωB97M-V": {"on_each_member's_sign": {"agree": 4, "disagree": 0}, "on_each_pair's_order": {"agree": 6, "disagree": 0}, "mean_difference": 0.6, "mean_absolute_difference_as_percent_of_the_mean_size": 8.0, "mean_absolute_difference_in_changes_between_members_as_percent_of_their_mean_size": 4.7}, "LC-ωPBE-D3(BJ) against ωB97M-V": {"on_each_member's_sign": {"agree": 4, "disagree": 0}, "on_each_pair's_order": {"agree": 6, "disagree": 0}, "mean_difference": 0.325, "mean_absolute_difference_as_percent_of_the_mean_size": 12.3, "mean_absolute_difference_in_changes_between_members_as_percent_of_their_mean_size": 17.9}, "CCSD(T) against ωB97M-V": {"on_each_member's_sign": {"agree": 4, "disagree": 0}, "on_each_pair's_order": {"agree": 6, "disagree": 0}, "mean_difference": 1.25, "mean_absolute_difference_as_percent_of_the_mean_size": 20.0, "mean_absolute_difference_in_changes_between_members_as_percent_of_their_mean_size": 22.8}}}, {"quantity": "the product's shortest bond from the centre to that ligand, in Å", "methods_and_checks": ["B3LYP-D4 in C-PCM water, with no outer waters. Each species' form was chosen by ωB97M-V, allowing for outer waters, and so needn't be its lowest without them, or in another method."], "members": [{"member": "n = 1", "note": "In [PbCl(H₂O)₃]⁺.", "B3LYP-D4": 2.64}, {"member": "n = 2", "note": "In [PbCl₂(H₂O)].", "B3LYP-D4": 2.659}, {"member": "n = 3", "note": "In [PbCl₃]⁻.", "B3LYP-D4": 2.698}, {"member": "n = 4", "note": "In [PbCl₄(H₂O)]²⁻.", "B3LYP-D4": 2.791}]}]}